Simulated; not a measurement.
{"formula": "Sr4Au3Bi", "space_group": "I4/mmm", "property": "plasma frequency and Fermi velocity", "method": {"name": "r²SCAN", "program": "The DFT code and BoltzTraP2 26.3.1", "known_error": "In our tests on 28 metals, its plasma frequencies missed the measured ones by 13% in the median and were mostly too high, most of all in the magnets Fe and FeSn, at 1.7 and 2.6 times the measured."}, "notes": ["BoltzTraP2 interpolated the bands from 89 irreducible k-points. The sums over the Fermi surface are at 300 K, without spin–orbit coupling. The plasma frequency is Drude's, unscreened. All electrons are taken to have one mean free path λ, which isn't calculated. Correlations that make electrons heavier are left out."], "values": {"plasma_frequency_eV": 3.43, "rms_fermi_velocity_1e5_m_per_s": 4.98, "resistivity_times_mean_free_path_1e-16_ohm_m2": 23.0, "lowest_plasma_frequency_eV": 3.25, "highest_plasma_frequency_eV": 3.51, "resistivity_times_mean_free_path_along_best_axis_1e-16_ohm_m2": 21.9, "resistivity_times_mean_free_path_along_worst_axis_1e-16_ohm_m2": 25.8}, "structure": {"cell": {"a": 5.538, "c": 15.486}, "sites": [["Sr", "8g", 0, 0.5, 0.129], ["Au", "2a", 0, 0, 0], ["Au", "4e", 0, 0, 0.2452], ["Bi", "2b", 0, 0, 0.5]], "relaxed_in": "r²SCAN", "starting_structure": "a calculated one from the Alexandria database"}, "ground_state": {"method": "r²SCAN", "program": "dft", "energy_above_hull_meV_per_atom": 80, "magnetic_order": "none"}, "notes_on_the_results": {"notes": ["The plasma frequency is 3.51 eV in the ab plane and 3.25 along c, with a root mean square of 3.43. On their own k-mesh, these sums have 0.54 states per eV and atom at the Fermi level.", "The resistivity times λ is 21.9 × 10⁻¹⁶ Ω m² in the ab plane and 25.8 along c, with a harmonic mean of 23.0."]}, "run_times": {"this_property": ["r²SCAN single point with band energies, 2 runs (8 atoms, 200 k-points): 12 s (bands at 38 k-points) and 24 s (bands at 89 k-points) on 4 vCPUs (AMD EPYC).", "r²SCAN single point with band energies (8 atoms, 200 k-points, bands at 320 k-points): 18 s on 16 vCPUs (AMD EPYC).", "BoltzTraP2, band interpolation and Boltzmann transport, 2 runs (8 atoms, 4 bands): 4 s (38 irreducible k-points) and 5 s (89 irreducible k-points) on 4 vCPUs (AMD EPYC).", "Together these used 7.8 vCPU-minutes."]}}